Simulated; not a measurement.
{"formula": "Nb2FeAl3", "space_group": "P6_3/mmc", "property": "plasma frequency and Fermi velocity", "method": {"name": "r²SCAN", "program": "The DFT code and BoltzTraP2 26.3.1", "known_error": "In our tests on 28 metals, its plasma frequencies missed the measured ones by 13% in the median and were mostly too high, most of all in the magnets Fe and FeSn, at 1.7 and 2.6 times the measured."}, "notes": ["BoltzTraP2 interpolated the bands from 1022 irreducible k-points. The sums over the Fermi surface are at 300 K, without spin–orbit coupling. The plasma frequency is Drude's, unscreened. All electrons are taken to have one mean free path λ, which isn't calculated. Correlations that make electrons heavier are left out.", "These are the figures of the magnetic order that is given, and can change much with that order.", "The remaining notes are on the crystal's structure and ground state.", "r²SCAN can give a metal moments that are too large, or that the real one lacks, and can choose the wrong order."], "structure": {"cell": {"a": 5.098, "c": 8.051}, "sites": [["Nb", "4f", "1/3", "2/3", 0.0665], ["Fe", "2a", 0, 0, 0], ["Al", "6h", 0.8325, 0.665, 0.25]], "relaxed_in": "r²SCAN", "starting_structure": "a calculated one from the Alexandria database"}, "values": {"plasma_frequency_eV": 2.38, "rms_fermi_velocity_1e5_m_per_s": 3.09, "resistivity_times_mean_free_path_1e-16_ohm_m2": 28.7, "lowest_plasma_frequency_eV": 2.36, "highest_plasma_frequency_eV": 2.39, "resistivity_times_mean_free_path_along_best_axis_1e-16_ohm_m2": 28.2, "resistivity_times_mean_free_path_along_worst_axis_1e-16_ohm_m2": 29.6}, "ground_state": {"method": "r²SCAN", "program": "dft", "energy_above_hull_meV_per_atom": 0, "magnetic_order": "antiferromagnetic"}, "notes_on_the_results": {"notes": ["The plasma frequency is 2.39 eV in the ab plane and 2.36 along c, with a root mean square of 2.38. On their own k-mesh, these sums have 0.34 states per eV and atom at the Fermi level.", "The resistivity times λ is 28.2 × 10⁻¹⁶ Ω m² in the ab plane and 29.6 along c, with a harmonic mean of 28.7."]}, "run_times": {"this_property": ["r²SCAN single point with band energies, 8 runs (12 atoms, 600 k-points, spin-polarised): from 13 s (bands at 62 k-points) to 26 s (bands at 511 k-points) on 16 vCPUs (AMD EPYC), summing to 2.8 min.", "BoltzTraP2, band interpolation and Boltzmann transport, 4 runs (12 atoms): from 3 s (12 bands, 62 irreducible k-points) to 10 s (12 bands, 1,022 irreducible k-points) on 4 vCPUs (AMD EPYC), summing to 22 s.", "Together these used 47 vCPU-minutes."]}}